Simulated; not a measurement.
{"formula": "La4Ru2Au", "space_group": "Cc", "property": "Mössbauer parameters", "of": {"nucleus": "197Au"}, "method": {"name": "r²SCAN", "program": "dft", "known_error": "Those of linear gold(I) were 11 to 38% too small, and those of square-planar gold(III) up to 1.9 mm/s off, most of all where the measured one is near zero."}, "notes": ["Spin–orbit coupling is left out, which can move the gradients at and beside Au. In our tests it moved some heavy elements' by next to nothing, and Bi's in Bi₂Se₃ by over half.", "Where the asymmetry is near 1, the signs and Vzz's axis say little.", "The line was fitted to shifts from −1.47 to +2.45 mm/s, so one outside that range may be further off."], "structure": {"cell": {"a": 9.089, "b": 14.704, "c": 7.378, "beta": 129.4}, "sites": [["La", "4a", 0, 0.0371, 0], ["La", "4a", 0.0267, 0.4839, 0.8468], ["La", "4a", 0.0582, 0.2792, 0.1628], ["La", "4a", 0.199, 0.1822, 0.7979], ["Ru", "4a", 0.2947, 0.0845, 0.4787], ["Ru", "4a", 0.3731, 0.3481, 0.1614], ["Au", "4a", 0.2924, 0.3661, 0.7078]], "relaxed_in": "r²SCAN", "starting_structure": "a calculated one from the Alexandria database"}, "values": {"sites": {"Au": {"isomer_shift_mm_per_s": null, "quadrupole_splitting_mm_per_s": 3.74, "Vzz_1e21_V_per_m2": 31.8, "asymmetry": 0.83, "Vzz_axis": "at 82° to its shortest bond (to Ru)"}}}, "ground_state": {"method": "r²SCAN", "program": "dft", "energy_above_hull_meV_per_atom": 35, "magnetic_order": "none"}, "notes_on_the_results": {"notes": ["The parameters are for atoms at rest. Velocities are for the γ ray of 77.3 keV. The splitting has the sign of eQVzz, for the ground level's tabulated quadrupole moment Q of +547 mb (Stone, IAEA, INDC(NDS)-0833, 2021).", "At Au the isomer shift comes out as +6.95 mm/s.", "By Löwdin's projections in the DFT code, Au's d orbitals hold 9.60 electrons, and dxy + dx²−y² − (dxz + dyz)/2 − dz² is +0.02, with z along the axis of Vzz. These counts move charge from anions to cations, so they compare only between sites with like neighbours, and to about 0.03 electron. A positive imbalance makes Vzz more positive, but uneven p orbitals, which aren't counted, often outweigh it.", "The isomer shift is against a source in Pt, from the density at the nucleus by a straight line that is fitted to the measured shifts of 12 sites. It misses those by nearly a fifth of their range, so the shift isn't given as a value."]}, "run_times": {"this_property": ["r²SCAN single point with electric field gradients (14 atoms, 540 k-points): 3.2 min on 16 vCPUs (Intel Xeon).", "r²SCAN single point with electric field gradients on a coarser k-mesh as a check (14 atoms, 245 k-points): 4.0 min on 4 vCPUs (Intel Xeon).", "r²SCAN single point (14 atoms, 245 k-points): 95 s on 16 vCPUs (Intel Xeon).", "Together these used 93 vCPU-minutes."]}}